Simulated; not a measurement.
{"formula": "BiSnO2F", "space_group": "P2_1/m", "property": "relaxed structure and formation energy", "method": {"name": "r²SCAN", "program": "dft", "known_error": "On oxides and halides in our tests, it missed measured formation enthalpies by 0.07 eV per atom and volumes by 1% on average. Its competing phases and elements may have used one too. Put on one zero, their energies agreed within 0.13 meV per atom in nine of ten, but about one magnetic run in fifty ended in another state."}, "notes": ["The values with spin–orbit coupling rest on a further run, with no atom moved. All the others leave it out. In our tests on four compounds of Pb, formation energies lay 0.12 eV per atom below measured enthalpies on average without the coupling, and 0.03 below with it.", "The hull is built from a list of measured and predicted phases of these elements, in the same method. Most of those were relaxed by a learned potential and then loosely by DFT, which in a few left the potential's cell as it was.", "Without spin–orbit coupling, which lowers free atoms of Tl, Pb, Bi and Po, the cohesive energy is too high.", "A label such as O1 counts that element's sites, in the structure's order.", "Our list of phases has no other structure of this formula, so none was compared.", "With spin–orbit coupling a gap in r²SCAN is usually too narrow, so it needn't be nearer the real one than the gap without."], "caution": "Some of these results are doubtful; see the notes after them.", "values": {"formation_energy_eV_per_atom": -1.666, "energy_above_hull_meV_per_atom": 152, "cohesive_energy_eV_per_atom": 4.09, "band_gap_eV": 2.14, "gap_is_direct": false, "least_direct_gap_eV": 2.58, "density_g_per_cm3": 7.38, "volume_Å3_per_atom": 17.04, "magnetic_order": "none", "formation_energy_with_spin_orbit_eV_per_atom": -1.563, "band_gap_with_spin_orbit_eV": 1.76, "least_direct_gap_with_spin_orbit_eV": 2.22, "dimensions_of_bonding": 3, "is_polar": false, "nearest_neighbours_Å": {"Sn–O": 2.18, "Bi–O": 2.2, "Bi–F": 2.43}, "neighbours": {"Bi": "4 O (1 at 2.20, 2 at 2.33 and 1 at 2.49 Å) and 3 F (2 at 2.43 and 1 at 2.62 Å)", "Sn": "4 O (1 at 2.18, 2 at 2.21 and 1 at 2.23 Å) [SnO₄, all to one side, with angles of 74, 75, 117 and 119°]", "O1": "3 Sn (1 at 2.18 and 2 at 2.21 Å) and 1 Bi at 2.49 Å", "O2": "3 Bi (1 at 2.20 and 2 at 2.33 Å) and 1 Sn at 2.23 Å", "F": "3 Bi (2 at 2.43 and 1 at 2.62 Å)"}, "shortest_distances_of_other_pairs_Å": {"Sn–Sn": 3.5, "Bi–Bi": 3.57, "Bi–Sn": 3.75}, "lowest_mixture_of_other_formulas": [{"formula": "SnO2", "space_group": "P4_2/mnm", "share_of_atoms": 0.6, "formation_energy_eV_per_atom": -1.869, "structure_is_from": "the Materials Project"}, {"formula": "BiF3", "space_group": "Pnma", "share_of_atoms": 0.267, "formation_energy_eV_per_atom": -2.612, "structure_is_from": "the Materials Project"}, {"formula": "Bi", "share_of_atoms": 0.133}], "energy_above_that_mixture_meV_per_atom": 152}, "structure": {"cell": {"a": 5.821, "b": 3.78, "c": 10.124, "beta": 130.1}, "sites": [["Bi", "2e", 0.1598, 0.25, 0.3802], ["Sn", "2e", 0.6696, 0.25, 0.8677], ["O", "2e", 0.1197, 0.25, 0.1202], ["O", "2e", 0.6187, 0.25, 0.6297], ["F", "2e", 0.81, 0.25, 0.4586]], "relaxed_in": "r²SCAN", "before_relaxation": {"source": "a calculated one from the Alexandria database", "space_group": "P2_1/m", "cell": {"a": 6.616, "b": 3.814, "c": 8.027, "beta": 112.74}, "sites": [["Bi", "2e", 0.2429, 0.25, 0.4423], ["Sn", "2e", 0.7492, 0.25, 0.9504], ["O", "2e", 0.116, 0.25, 0.1248], ["O", "2e", 0.6134, 0.25, 0.6387], ["F", "2e", 0.8289, 0.25, 0.3804]]}}, "notes_on_the_results": {"notes": ["DFT reaches this structure both by itself and after a learned potential has taken the relaxation's first steps. No distortion of lower symmetry was looked for, except any that an order of spins or orbitals brings, so the crystal may be unstable against one.", "The crystal's relaxation moved far from the starting structure.", "Through its 4 O and 3 F, Bi shares edges with 6 Bi and 2 Sn, and corners with 2 Sn. Through its 4 O, Sn shares edges with 2 Bi and 2 Sn, and corners with 2 Bi and 2 Sn (Sn–O–Sn 117°).", "The formation energy is relative to rhombohedral Bi, grey Sn, O₂ molecules and F₂ molecules.", "No moments survive from a start with parallel spins.", "The band gap is indirect, from the zone-boundary point k = (0, 0, 0.5) to a point near k = (0.33, 0, −0.46). The least direct gap lies at a point near k = (0.18, 0, −0.3). Here k is in the reciprocal axes of the conventional cell.", "Without spin–orbit coupling, a wide gap in r²SCAN of an oxide of Bi is typically within about 10% of the measured edge of absorption."]}, "run_times": {"relaxation_and_ground_state": ["The learned potential PET-MAD, first guess at the structure, which DFT may not use (10 atoms): 11 s on 4 vCPUs (Intel Xeon).", "r²SCAN single point, 3 runs (10 atoms): from 5 s (36 k-points) to 12 s (48 k-points, spin-polarised) on 4 vCPUs (AMD EPYC), summing to 26 s.", "r²SCAN relaxation, 4 runs (10 atoms): from 12 s (36 k-points, 5 steps) to 24 s (48 k-points, 13 steps) on 4 vCPUs (AMD EPYC), summing to 70 s.", "r²SCAN relaxation (10 atoms, 240 k-points, 2 steps): 8 s on 16 vCPUs (AMD EPYC).", "r²SCAN single point with band energies (10 atoms, 60 k-points, bands at 126 k-points): 11 s on 16 vCPUs (AMD EPYC).", "r²SCAN single point with band energies, 2 runs (10 atoms, 60 k-points): 9 s (bands at 10 k-points) and 12 s (bands at 43 k-points) on 4 vCPUs (AMD EPYC).", "r²SCAN+SOC single point with band energies, 2 runs (10 atoms, 36 k-points): 8 s (with a search for the band edges over many further k-points) and 9 s (bands at 15 k-points) on 16 vCPUs (AMD EPYC).", "Together these used 18 vCPU-minutes."]}}